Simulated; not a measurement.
{"formula": "NaNbO3", "space_group": "P4/mbm", "property": "band gap under pressure", "method": {"name": "r²SCAN, from cells of slightly less and more volume with the shape and atoms relaxed, at 0 K", "program": "dft", "known_error": "In our tests of r²SCAN on nine mostly stiff crystals without moments, the gap's dE/d ln V was on average 1.0 eV from the measured one and its dE/dP 7 meV per GPa, though a soft crystal's error per GPa can be many times that."}, "notes": ["The remaining notes are on the crystal's structure and ground state.", "A real form can lie above another if it is made at high pressure or temperature. DFT can also misrank two forms, as r²SCAN puts rutile above anatase, and hcp Co above bcc.", "The gap in r²SCAN is typically 20 to 30% too narrow, by our tests."], "structure": {"cell": {"a": 5.478, "c": 3.961}, "sites": [["Na", "2c", 0, 0.5, 0.5], ["Nb", "2a", 0, 0, 0], ["O", "2b", 0, 0, 0.5], ["O", "4g", 0.1966, 0.6966, 0]], "relaxed_in": "r²SCAN", "starting_structure": "a measured one from the Crystallography Open Database"}, "values": {"gap_slope_with_pressure_meV_per_GPa": 13.6, "gap_slope_with_log_volume_eV": -1.94, "least_direct_gap_slope_with_log_volume_eV": -4.58, "hydrostatic_bulk_modulus_GPa": 142}, "measured": ["Measured on NaNbO3 (Pbcm): bulk modulus 157.5 GPa (298 K)."], "ground_state": {"method": "r²SCAN", "program": "dft", "energy_above_hull_meV_per_atom": 15, "band_gap_eV": 2.11, "magnetic_order": "none"}, "notes_on_the_results": {"notes": ["With 2% less and more volume (steps of 0.02 in ln V), and the shape and atoms relaxed, the pressure changes by +2.96 and −2.73 GPa, which is a bulk modulus of 142 GPa. Each 1% of volume changes a by 0.41% and c by 0.19%.", "The r²SCAN gap changes by +38 meV when squeezed and by −39 meV when stretched, so dE/d ln V is −1.94 eV and dE/dP is 13.6 meV per GPa.", "The least direct gap changes by +93 meV when squeezed and by −91 meV when stretched, so its dE/d ln V is −4.58 eV and its dE/dP is 32.2 meV per GPa.", "The remaining notes are on the crystal's structure and ground state.", "The crystal lies 15 meV per atom above another structure of this formula, a measured one (COD 9013407) in space group R3c."]}, "run_times": {"this_property": ["r²SCAN relaxation in a fixed cell, 5 runs (10 atoms, 300 k-points): from 8 s (1 step) to 14 s (3 steps) on 4 vCPUs (Intel Xeon), summing to 57 s.", "r²SCAN single point with band energies, 3 runs (10 atoms, 72 k-points, bands at 38 k-points): 7 s each on 4 vCPUs (Intel Xeon), summing to 21 s.", "Together these used 5.2 vCPU-minutes."]}}